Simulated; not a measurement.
{"formula": "NbFeSb", "space_group": "F-43m", "property": "point defect", "of": {"defect": "As on Sb's site"}, "method": {"name": "HSE06 supercell at one k-point, with the atoms held where r²SCAN left them after a search in PBEsol, and corrected for its size", "program": "VASP 6.6.1, with our DFT code for the band gap and the permittivities, and pydefect 0.10.1 for the correction"}, "notes": ["VASP then ran HSE06 on one of the defect's structures and on the perfect cell, with the atoms held. Those are the states that were stable in r²SCAN or might become so, and the hybrid hasn't tested any other charge. The valence-band top is the perfect cell's highest level, moved by r²SCAN's step from its k-point to the true top, and the gap of 1.3 eV is HSE06's by our DFT code. These values leave out spin–orbit coupling, which hardly changes the ground state's gap.", "An electron that might trap itself beside it wasn't sought. Only the nearest neighbours are listed, so longer bonds may be left out.", "HSE06 may make the gap of a non-magnetic compound of Fe far too wide, as it does pyrite's by over 1 eV, so levels may lie nearer one edge or both than is given."], "caution": "The crystal's structure or ground state is in some doubt; see the notes after the results.", "structure": {"cell": {"a": 5.925}, "sites": [["Nb", "4a", 0, 0, 0], ["Fe", "4c", 0.25, 0.25, 0.25], ["Sb", "4b", 0.5, 0.5, 0.5]], "relaxed_in": "r²SCAN", "starting_structure": "a calculated one from the Materials Project"}, "values": {"host_band_gap_eV": 1.26, "stable_charges": [0], "transition_levels": []}, "ground_state": {"method": "r²SCAN", "program": "our DFT code", "energy_above_hull_meV_per_atom": 0, "magnetic_order": "none"}, "notes_on_the_results": {"notes": ["Charges from +2 to −2 were calculated, in a supercell of 48 atoms whose images lie 10.3 Å apart. There, at one mean-value k-point, away from Γ, VASP relaxed 16 defect structures with PBEsol, and then, with r²SCAN, the best at each charge that the defect held. A relaxation stops, often at its first step in the second functional, once it is predicted to gain under 4 meV more in the first or 8 meV in the second, and that gain is counted. One that runs out of steps may have up to 50 meV left. The size correction (after Kumagai and Oba) uses a static permittivity of 41.", "The defect is neutral at every Fermi level, with no level found in the gap. No positive state was found to be stable in the gap. No negative state was found to be stable in the gap.", "Counting from the valence-band top, the study from r²SCAN's energies, in the same gap, has no level in the gap.", "At a charge of 0, it has 4 Fe at 2.49 Å and 6 Nb at 2.91 Å, where Sb had 4 Fe at 2.57 Å and 6 Nb at 2.96 Å.", "The remaining notes are on the crystal's structure and ground state.", "Without spin–orbit coupling, a narrow gap in r²SCAN of a compound of Sb, Te, Hg or Tl can be too wide as well as too narrow."], "on_the_method": {"known_error": "This sort of defect wasn't checked systematically, but donors' levels deeper than 0.1 eV were 0.3 eV from measured ones on average, and anion vacancies' 0.5 eV."}}, "run_times": {"this_property": ["Our DFT code, r²SCAN single point (3 atoms, 6×6×6 k-mesh): 4 s on 4 vCPUs (AMD EPYC).", "Our DFT code, HSE06 single point with band energies (3 atoms, 7×7×7 k-mesh, bands at 4 k-points): 35 s on 16 vCPUs (AMD EPYC).", "Our DFT code, r²SCAN single point with band energies (3 atoms, 7×7×7 k-mesh, bands at 4 k-points): 4 s on 4 vCPUs (AMD EPYC).", "Our DFT code, r²SCAN DFPT Γ-point phonons, permittivity and Born charges with their ground state (3 atoms, 432 k-points, further k-points of its own for the field's response): 15 s on 4 vCPUs (AMD EPYC).", "pydefect, finite-size charge corrections, 13 runs: 1 to 2 s each on 4 vCPUs (AMD EPYC), summing to 25 s.", "Its runs, timed or not, include those on the perfect crystal, and the semilocal search for the defect's structures."]}}